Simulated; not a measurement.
{"formula": "MnC6O2N6H8", "space_group": "C2/m", "property": "refractive index and optical absorption", "method": {"name": "r²SCAN+rVV10 by independent particles, moved to HSE06's gap, without excitons, local fields, phonons or spin–orbit coupling", "program": "dft", "known_error": "We have no test on magnets, and in our tests on 54 other crystals with direct gaps over 1.2 eV, it missed the refractive index measured below the gap by 3% on average."}, "notes": ["In a magnet one shift for all transitions is crude, and those within an ion's own shell, which colour many such crystals, are missing. Local fields would lower the index and the absorption most for light polarised perpendicular to its chains.", "The onsets share the error of HSE06's gap. We have no test on such salts of divalent manganese, and in our tests on ten ionic halides without moments, to which it gave 4 to 6 eV, HSE06 was 1.1 to 2.6 eV narrower than the measured band gap.", "The remaining notes are on the crystal's structure and ground state.", "Without a U, the gap in r²SCAN+rVV10 of a compound with moments on an open d shell can be several times too narrow.", "r²SCAN+rVV10 can choose the wrong magnetic order, or give one to a crystal that really has none."], "values": {"refractive_index_at_long_wavelengths": 1.62, "electronic_permittivity": 2.64, "refractive_index_at_589_nm": 1.65, "refractive_index_at_589_nm_by_polarisation": {"at 5° from a": 1.46, "nearly perpendicular to the ab plane": 1.57, "along b": 1.87}, "birefringence_at_long_wavelengths": 0.386, "birefringence_at_589_nm": 0.411, "abbe_number": 45, "onset_of_direct_absorption_at_1_per_μm_eV": 5.26, "onset_above_band_gap_eV": 0.12, "onset_of_direct_absorption_at_10_per_μm_eV": 6.62, "direct_absorption_at_589_nm_per_μm": 0, "efficiency_of_an_ideal_solar_cell_0.5_μm_thick_by_direct_absorption_percent": 0.0}, "structure": {"cell": {"a": 12.052, "b": 7.484, "c": 6.427, "beta": 119.76}, "sites": [["Mn", "2a", 0, 0, 0], ["C", "4i", 0.2367, 0, 0.8848], ["C", "8j", 0.0835, 0.3486, 0.3563], ["O", "4i", 0.1918, 0, 0.0532], ["N", "4i", 0.377, 0, 0.5324], ["N", "8j", 0.0536, 0.2063, 0.2729], ["H", "4i", 0.1532, 0, 0.706], ["H", "4i", 0.2632, 0, 0.2182], ["H", "8j", 0.2064, 0.3801, 0.0928]], "relaxed_in": "r²SCAN+rVV10", "starting_structure": "a measured one from the Crystallography Open Database"}, "ground_state": {"method": "r²SCAN+rVV10", "program": "dft", "energy_above_hull_meV_per_atom": 295, "magnetic_order": "antiferromagnetic"}, "notes_on_the_results": {"notes": ["Every transition is moved up by 2.01 eV, which makes the least direct gap 5.15 eV, as in HSE06. That is also its band gap, to within 0.02 eV.", "The transition across r²SCAN+rVV10's least direct gap is forbidden or nearly so: its Kane energy 2|p|²/m is under 0.01 eV. The first transition at that point whose mean Kane energy is 1 eV or more lies 2.00 eV higher.", "Some polarisation reaches 1 per μm at 5.24 eV, and each has done so by 5.76 eV. But they don't all reach it at once until 6.19 eV.", "Up to 12 eV, the mean ε₂, smoothed, has 5 peaks, of which the lowest in energy and the most prominent are 0.18 at 5.7 eV, 1.5 at 6.8 eV, 3.6 at 8.2 eV and 3.6 at 9.2 eV."]}, "run_times": {"this_property": ["HSE06 single point with band energies (46 atoms, 12 k-points, bands at 7 k-points, spin-polarised): 59 s on 16 vCPUs (AMD EPYC).", "r²SCAN+rVV10 single point with independent-particle optics, 2 runs (46 atoms, 90 k-points, spin-polarised): 1.7 min (1 k-point for the optics, 77 empty bands) and 48 min (128 empty bands) on 16 vCPUs (AMD EPYC).", "Together these used 14 vCPU-hours."]}}